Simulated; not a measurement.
{"formula": "Ca5YMg4", "space_group": "Pmmm", "property": "magnetic moments under pressure", "method": {"name": "r²SCAN, from cells of slightly less and more volume with the shape and atoms relaxed, at 0 K", "program": "dft", "known_error": "In our tests of r²SCAN on three strongly magnetic metals, the net moment's fall with pressure was within 12% of the measured one in two of them, but three times too small in YFe₂, and in 29 crystals whose d ln m/d ln V was 1 or more, another meta-GGA found no magnetic order in half, and typically differed by a factor of two in the rest."}, "notes": ["The remaining notes are on the crystal's structure and ground state.", "r²SCAN can give a metal moments that are too large, or that the real one lacks, and can choose the wrong order."], "values": {"log_moment_slope_with_log_volume": 0.1, "hydrostatic_bulk_modulus_GPa": 26.6}, "structure": {"cell": {"a": 3.914, "b": 7.919, "c": 21.071}, "sites": [["Ca", "1a", 0, 0, 0], ["Ca", "1e", 0, 0.5, 0], ["Ca", "2q", 0, 0, 0.1894], ["Ca", "2q", 0, 0, 0.3865], ["Ca", "2r", 0, 0.5, 0.1927], ["Ca", "2r", 0, 0.5, 0.3788], ["Y", "2p", 0.5, 0.2703, 0.5], ["Mg", "4v", 0.5, 0.2389, 0.288], ["Mg", "4v", 0.5, 0.253, 0.0947]], "relaxed_in": "r²SCAN", "starting_structure": "a calculated one from the Alexandria database"}, "ground_state": {"method": "r²SCAN", "program": "dft", "energy_above_hull_meV_per_atom": 56, "magnetic_order": "antiferromagnetic"}, "notes_on_the_results": {"notes": ["With 2% less and more volume (steps of 0.02 in ln V), and the shape and atoms relaxed, in the same magnetic order, the pressure changes by +0.55 and −0.51 GPa, which is a bulk modulus of 26.6 GPa. Each 1% of volume changes a by 0.30%, b by 0.34% and c by 0.35%.", "The integral of the spin density's size, which is 0.18 μB per atom, changes by −0.21% when squeezed and by +0.17% when stretched, so d ln m/d ln V is 0.10.", "The remaining notes are on the crystal's structure and ground state.", "The crystal's relaxation began in space group P4/mmm with 10 atoms in the primitive cell, and didn't keep that symmetry.", "Against the structure on which the magnetic orders were first compared, the lowest one's relaxation shifts atoms by up to 0.16 Å."]}, "run_times": {"this_property": ["r²SCAN relaxation in a fixed cell, 6 runs (40 atoms, 84 k-points, spin-polarised): from 2.0 min (1 step) to 5.8 min (4 steps) on 16 vCPUs (Intel Xeon), summing to 26 min."]}}